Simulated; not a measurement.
{"formula": "FrNa3Li12Ge4O16", "space_group": "I4/m", "property": "electric field gradients and quadrupole couplings", "method": {"name": "r²SCAN", "program": "dft", "known_error": "In our tests on 74 crystals, 83 quadrupole couplings of various elements lay typically 10% from the measured ones, and within 25% four times in five, though small ones can be far off."}, "notes": ["The gradients are for atoms at rest. Vzz is the tensor's principal value of largest size. A coupling is the size of eQVzz/h, for the isotope's tabulated quadrupole moment Q (Stone, IAEA, INDC(NDS)-0833, 2021). A site's number counts its element's sites in the structure's order.", "We haven't compared a gradient at Fr with measurement, so the known error doesn't cover it.", "The values leave out spin–orbit coupling.", "The remaining notes are on the crystal's structure and ground state.", "Nearly all the compounds of Fr from which the hull is built are copies of like elements' compounds, so a missing competing phase is likelier than usual.", "The gap in r²SCAN is typically 20 to 30% too narrow, by our tests."], "structure": {"cell": {"a": 11.169, "c": 6.506}, "sites": [["Fr", "2a", 0, 0, 0], ["Na", "2b", 0, 0, 0.5], ["Na", "4d", 0, 0.5, 0.25], ["Li", "8h", 0.079, 0.2849, 0], ["Li", "16i", 0.102, 0.7647, 0.2558], ["Ge", "8h", 0.2172, 0.5821, 0], ["O", "8h", 0.0946, 0.68, 0], ["O", "8h", 0.1615, 0.433, 0], ["O", "16i", 0.0916, 0.1956, 0.2759]], "relaxed_in": "r²SCAN", "starting_structure": "a guess, made by putting other elements into another crystal's structure, with its cell estimated from like compounds, by learned potentials and a fit to DFT's volumes"}, "values": {"sites": {"Fr": {"Vzz_1e21_V_per_m2": -1.91, "asymmetry": 0.0}, "Na1": {"Vzz_1e21_V_per_m2": 0.45, "asymmetry": 0.0, "Vzz_axis": "along c", "isotope": "23Na", "quadrupole_coupling_size_MHz": 1.14, "highest_NQR_line_MHz": 0.568}, "Na2": {"Vzz_1e21_V_per_m2": -0.45, "asymmetry": 0.0, "Vzz_axis": "along c", "isotope": "23Na", "quadrupole_coupling_size_MHz": 1.13, "highest_NQR_line_MHz": 0.565}, "Li1": {"Vzz_1e21_V_per_m2": 0.069, "asymmetry": 0.73, "isotope": "7Li", "quadrupole_coupling_size_MHz": 0.067, "highest_NQR_line_MHz": 0.036}, "Li2": {"Vzz_1e21_V_per_m2": 0.24, "asymmetry": 0.52, "isotope": "7Li", "quadrupole_coupling_size_MHz": 0.236, "highest_NQR_line_MHz": 0.123}, "Ge": {"Vzz_1e21_V_per_m2": 3.53, "asymmetry": 0.08, "isotope": "73Ge", "quadrupole_coupling_size_MHz": 16.7, "highest_NQR_line_MHz": 2.79}, "O1": {"Vzz_1e21_V_per_m2": 8.67, "asymmetry": 0.06, "isotope": "17O", "quadrupole_coupling_size_MHz": 5.37, "highest_NQR_line_MHz": 1.61}, "O2": {"Vzz_1e21_V_per_m2": 7.43, "asymmetry": 0.05, "isotope": "17O", "quadrupole_coupling_size_MHz": 4.6, "highest_NQR_line_MHz": 1.38}, "O3": {"Vzz_1e21_V_per_m2": 7.96, "asymmetry": 0.08, "isotope": "17O", "quadrupole_coupling_size_MHz": 4.93, "highest_NQR_line_MHz": 1.48}}}, "ground_state": {"method": "r²SCAN", "program": "dft", "energy_above_hull_meV_per_atom": 6, "magnetic_order": "none"}, "run_times": {"this_property": ["r²SCAN single point with electric field gradients (36 atoms, 96 k-points): 7 s on 16 vCPUs (AMD EPYC)."]}}